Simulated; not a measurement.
{"formula": "C18H16B2F8N4", "space_group": "P-1", "property": "spin–orbit splittings at the band edges", "method": {"name": "r²SCAN with spin–orbit coupling", "program": "dft", "known_error": "In our tests on 11 semiconductors with no atom heavier than tellurium, r²SCAN's split-off energies were typically 5% under the measured ones (in Carrier and Wei, arXiv:cond-mat/0403409), while its gaps are usually too narrow, and its spin splittings have had only one test against measurement (Sakano et al., arXiv:1205.3005)."}, "notes": ["The bands, and so the gap, were made self-consistent with spin–orbit coupling, with no atom moved.", "The crystal has an inversion, which with time reversal keeps every level twofold, so no band's spins are split.", "Coordinates of k are in the reciprocal axes of the conventional cell.", "The remaining notes are on the crystal's structure and ground state.", "In a crystal of molecules, the gap in r²SCAN+rVV10 was typically 35 to 45% narrower than by G₀W₀ in our tests."], "caution": "The crystal's structure or ground state is in some doubt; see the notes after the results.", "values": {"r²SCAN_gap_without_the_coupling_eV": 2.21, "r²SCAN_gap_with_the_coupling_eV": 2.21, "valence_top_at": "zone-boundary point k = (0.5, 0, 0)", "conduction_bottom_at": "near k = (−0.42, 0.33, 0.5)", "valence_spin_splitting_meV": 0, "valence_spin_splitting_coefficient_α_eV_Å": 0, "conduction_spin_splitting_meV": 0, "conduction_spin_splitting_coefficient_α_eV_Å": 0}, "structure": {"cell": {"a": 7.659, "b": 7.546, "c": 8.78, "alpha": 63.16, "beta": 83.04, "gamma": 84.67}, "sites": [["C", "2i", -0.0009, 0.2284, 0.0133], ["C", "2i", 0.0719, 0.5412, 0.684], ["C", "2i", 0.0958, 0.4698, 0.2303], ["C", "2i", 0.1344, 0.6257, 0.0624], ["C", "2i", 0.163, 0.2392, 0.9273], ["C", "2i", 0.1995, 0.3976, 0.7634], ["C", "2i", 0.2024, 0.1791, 0.4799], ["C", "2i", 0.3843, 0.3417, 0.2151], ["C", "2i", 0.4136, 0.4963, 0.0478], ["H", "2i", 0.0319, 0.8906, 0.8603], ["H", "2i", 0.1027, 0.6614, 0.5585], ["H", "2i", 0.1175, 0.0689, 0.484], ["H", "2i", 0.141, 0.249, 0.5585], ["H", "2i", 0.2656, 0.1272, 0.985], ["H", "2i", 0.3303, 0.4079, 0.6979], ["H", "2i", 0.3292, 0.1104, 0.5224], ["H", "2i", 0.4858, 0.2317, 0.2767], ["B", "2i", 0.3585, 0.8201, 0.3315], ["N", "2i", 0.2297, 0.3325, 0.3022], ["N", "2i", 0.2928, 0.6363, 0.9744], ["F", "2i", 0.1835, 0.896, 0.3024], ["F", "2i", 0.396, 0.8091, 0.4887], ["F", "2i", 0.3731, 0.6292, 0.3416], ["F", "2i", 0.4745, 0.9453, 0.2]], "relaxed_in": "r²SCAN+rVV10", "starting_structure": "a measured one from the Crystallography Open Database"}, "ground_state": {"method": "r²SCAN+rVV10", "program": "dft", "energy_above_hull_meV_per_atom": 208, "magnetic_order": "none"}, "notes_on_the_results": {"notes": ["Without the coupling, neither edge is a threefold level that lies clear of the other bands, so no split-off energy is given.", "The remaining notes are on the crystal's structure and ground state.", "The crystal's relaxation moved far from the starting structure.", "Its volume ends 7% smaller than in the measured structure from which it began. The calculation leaves out thermal and zero-point expansion."]}, "run_times": {"this_property": ["r²SCAN single point, 2 runs (48 atoms): 8 s (3×3×3 k-mesh) and 16 s (100 k-points) on 16 vCPUs (AMD EPYC).", "r²SCAN single point with band energies, 2 runs (48 atoms, 3×3×3 k-mesh): 19 s (bands at 106 k-points) and 26 s (bands at 59 k-points) on 16 vCPUs.", "r²SCAN+SOC single point with band energies (48 atoms, 3×3×3 k-mesh, with a search for the band edges over many further k-points): 43 s on 16 vCPUs (Intel Xeon).", "Together these used 30 vCPU-minutes."]}}